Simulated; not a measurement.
{"formula": "Y5Ni2Pd", "space_group": "I4/mcm", "property": "electric field gradients and quadrupole couplings", "method": {"name": "r²SCAN", "program": "our DFT code", "known_error": "In our tests on 74 crystals, none a known magnet or with a U, 83 quadrupole couplings lay typically 10% from the measured ones, but small ones can be far off, and in four salts with nearly degenerate d orbitals Fe's Mössbauer splittings were mostly 1.6 to 3 times too large."}, "notes": ["The gradients are for atoms at rest. Vzz is the tensor's principal value of largest size. A coupling is the size of eQVzz/h, for the isotope's tabulated quadrupole moment Q (Stone, IAEA, INDC(NDS)-0833, 2021). A site's number counts its element's sites in the structure's order.", "The gradient at Pd is what is left of large parts that cancel. In our repeats of gradients over 0.3 × 10²¹ V/m² that passed our other checks, our DFT code's and VASP's sizes differed by over a quarter at 3 of 36 sites of Pd and 12 of 55 of Pt.", "The gradient at Ni is less sure than the known error says. In our repeats of gradients over 0.3 × 10²¹ V/m² that passed our other checks, our DFT code's and VASP's sizes differed by over a quarter at 17 of 48 sites of Ni and 12 of 44 of Ir, against 4% of all others.", "The gradients are those of the magnetic state, whose order, uneven filling of the orbitals or slight distortion can give a site a gradient or an asymmetry that the structure's symmetry forbids. Where it makes a site's atoms differ, the largest is given. An NQR line leaves out the hyperfine field of that order, which would split it."], "caution": "Some of these results are doubtful; see the notes after them.", "structure": {"cell": {"a": 7.474, "c": 13.335}, "sites": [["Y", "4c", 0, 0, 0], ["Y", "16l", 0.1653, 0.6653, 0.1395], ["Ni", "8h", 0.376, 0.876, 0], ["Pd", "4a", 0, 0, 0.25]], "relaxed_in": "r²SCAN", "starting_structure": "a calculated one from the Alexandria database"}, "values": {"sites": {"Y1": {"Vzz_1e21_V_per_m2": 2.58, "asymmetry": 0.0}, "Y2": {"Vzz_1e21_V_per_m2": -1.67, "asymmetry": 0.36}, "Ni": {"Vzz_1e21_V_per_m2": -4.17, "asymmetry": 0.1, "Vzz_axis": "at right angles to c (towards a neighbouring Ni)", "isotope": "61Ni", "quadrupole_coupling_size_MHz": 16.3, "highest_NQR_line_MHz": 8.18}, "Pd": {"Vzz_1e21_V_per_m2": -3.22, "asymmetry": 0.0, "isotope": "105Pd", "quadrupole_coupling_size_MHz": 51.4, "highest_NQR_line_MHz": 15.4}}}, "ground_state": {"method": "r²SCAN", "program": "our DFT code", "energy_above_hull_meV_per_atom": 29, "magnetic_order": "ferromagnetic", "kind_of_order_is_decided_in_this_method": false}, "notes_on_the_results": {"notes": ["Among the atoms of Ni, Vzz lies along 2 different directions.", "By Löwdin's projections, Ni's d orbitals hold 8.88 electrons, and dxy + dx²−y² − (dxz + dyz)/2 − dz² is −0.01, with z along the axis of Vzz. These counts move charge from anions to cations, so they compare only between sites with like neighbours, and to about 0.03 electron. A positive imbalance makes Vzz more positive, but uneven p orbitals, which aren't counted, often outweigh it.", "At Y1, Y2 and Pd, a coarser mesh of k-points may change the gradient by up to a quarter, or by 0.04 × 10²¹ V/m² where it is small.", "The remaining notes are on the crystal's structure and ground state.", "DFT often gives a metal weak moments that the real one lacks, so this one's may not be real."]}, "run_times": {"this_property": ["Our DFT code, r²SCAN single point with electric field gradients, 2 runs (16 atoms, spin-polarised): 42 s (245 k-points) and 2.2 min (600 k-points) on 16 vCPUs (AMD EPYC).", "Our DFT code, r²SCAN single point (16 atoms, 245 k-points, spin-polarised): 78 s on 16 vCPUs (AMD EPYC).", "Together these used 67 vCPU-minutes."]}}